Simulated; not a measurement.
{"formula": "Li4SrBi2", "space_group": "R-3m", "property": "spin–orbit splittings at the band edges", "method": {"name": "r²SCAN with spin–orbit coupling", "program": "dft", "known_error": "In our tests on 11 semiconductors with no atom heavier than tellurium, r²SCAN's split-off energies were typically 5% under the measured ones (in Carrier and Wei, arXiv:cond-mat/0403409), while its gaps are usually too narrow, and its spin splittings have had only one test against measurement (Sakano et al., arXiv:1205.3005)."}, "notes": ["The bands, and so the gap, were made self-consistent with spin–orbit coupling, with no atom moved.", "The crystal has an inversion, which with time reversal keeps every level twofold, so no band's spins are split.", "Coordinates of k are in the reciprocal axes of the conventional cell.", "The remaining notes are on the crystal's structure and ground state.", "Without spin–orbit coupling, the gap in r²SCAN of a compound of Pb, Bi or Po can be far wider than the real one, as it is in PbTe and Bi₂Te₃.", "With spin–orbit coupling a gap in r²SCAN is usually too narrow, so it needn't be nearer the real one than the gap without."], "caution": "Some of these results are doubtful; see the notes after them.", "values": {"r²SCAN_gap_without_the_coupling_eV": 0.91, "r²SCAN_gap_with_the_coupling_eV": 0.34, "valence_top_at": "Γ", "conduction_bottom_at": "zone-boundary point k = (0, 0.5, 1)", "valence_spin_splitting_meV": 0, "valence_spin_splitting_coefficient_α_eV_Å": 0, "conduction_spin_splitting_meV": 0, "conduction_spin_splitting_coefficient_α_eV_Å": 0}, "structure": {"cell": {"a": 4.812, "c": 25.77}, "sites": [["Li", "6c", 0, 0, 0.1366], ["Li", "6c", 0, 0, 0.4286], ["Sr", "3a", 0, 0, 0], ["Bi", "6c", 0, 0, 0.2488]], "relaxed_in": "r²SCAN", "starting_structure": "a calculated one, made by putting other elements into a structure from the Materials Project or the Crystallography Open Database and relaxing it with the learned potential PET-OMat"}, "ground_state": {"method": "r²SCAN", "program": "dft", "energy_above_hull_meV_per_atom": 0, "magnetic_order": "none"}, "notes_on_the_results": {"notes": ["In so narrow a gap the coupling may have inverted the bands, which this calculation doesn't check.", "Without the coupling, the valence edge at Γ has three levels within 265 meV. With it, the second pair of levels there lies 201 meV lower than the first, and the third 811 meV lower. The closest fit to one threefold level has a split-off energy of 674 meV. That doesn't count as a value, since without the coupling another level lies 614 meV lower, and the coupling here may be strong enough to mingle the two.", "Without the coupling, the conduction edge isn't a threefold level that lies clear of the other bands, so it gets no split-off energy."]}, "run_times": {"this_property": ["r²SCAN+SOC single point with band energies (7 atoms, 108 k-points, with a search for the band edges over many further k-points): 5 s on 16 vCPUs (Intel Xeon)."]}}